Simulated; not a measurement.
{"material": "amorphous Y₂O₃", "defect": "holes trapped by the film itself, singly and as a closed-shell pair", "method": "These results are calculated by density functional theory, in the hybrid HSE06 unless a key names another functional. The film is modelled by 6 periodic cells, with no surface, which were chosen from 12 for a low energy and a wide gap. First the learned potential PET-MAD-S 1.6 quenched them from the melt at about 600 K/ps, with springs to keep hot anions from pairing. r²SCAN then aged each by keeping whichever of over 100 local disturbances lowered it, and r²SCAN+rVV10 relaxed it to zero stress. Plain r²SCAN then relaxed its atoms once more. Each site is one cell, with the deepest trap that was found in it at each charge. A pair can lie elsewhere than a single carrier, or switch several bonds, so U needn't be one trap's. Our plane-wave PAW DFT code relaxed each charge at fixed volume and spin, first in r²SCAN (500 eV) from distorted starts and from the neighbouring charges' structures, and then in HSE06 (450 eV) from the best of those, at the k-point (¼, ¼, ¼), with Γ too for the band edges. Spin–orbit coupling and zero-point motion are left out. Charged cells have Kumagai and Oba's correction, and vertical levels that of Gake et al., both in our own code, with the film's dielectric constants from perturbation theory in r²SCAN, at Γ in one to three of its cells.", "known_error": "In our tests, mostly on vacancies, H and main-group guests in oxides and nitrides, a site's thermodynamic level in HSE06 moved by 0.05 eV in VASP at the same structures (root mean square), by 0.2 in a cell four times as large, and by 0.2 with 60% more starts, which moved a mean of six sites by 0.1. Most hardly moved, and a few by 1 eV or more. Those starts moved HSE06's vertical levels by 0.4 eV, and formation energies in both HSE06 and r²SCAN by 0.2, apart from two sites in Si₃N₄. Where we compared them, HSE06's gaps of such cells lay from about 1.5 eV under measured ones (SiO₂ and AlN) to about 1 over (Nb₂O₅), so whether a level near an edge is in a real film's gap isn't settled.", "check_against_measurements": "In HSE06, eleven vertical levels in amorphous oxides were 0.9 eV from measured absorption, photoemission and detrapping energies (root mean square), which misses our bar of 0.6, though an absorption also has the attraction that these leave out. The error in a change was 1.2 eV, against 2.1 for predicting none. HSE06's thermodynamic levels in two silicate glasses failed against redox potentials in melts: under 80% of pairs were in order, and changes were worse than predicting none. A melt compensates each charge and these cells don't, and the errors follow the defect's charge, by about 1 eV for each unit.", "definitions": "A level is the Fermi level at which two relaxed charges are equal in energy, whatever barrier lies between them. A vertical level keeps the atoms of its first charge, and has no attraction between electron and hole. Each method's edges are its own highest filled and lowest empty levels of the same cell with nothing added. They can be tail states, and they and the film's own traps can lie on the miscoordinated atoms that a fast quench leaves. U is the level at which a charge gains an electron less that at which it loses one. A carrier counts as spread if under about half of it lies in a sphere of 15 atoms' volume. So small a cell can't hold a shallow, hydrogen-like state. A state with no unpaired electron is spin-restricted. Each method has its own state of each charge, which is the lowest that it found, except that one with a spread carrier has to be 0.7 eV lower to count. Charges that weren't tried can be lower, as the film itself can trap further carriers. A bond is any contact within 0.45 Å of the covalent radii's sum that no third atom bridges at over 80°. An atom's spin or share is that in its Voronoi cell.", "charges_tried": ["+2", "+1", "0"], "site": "4 of 6", "the_host_cells_atoms_by_number_of_bonds_in_r2scan": {"O": {"3": 7, "4": 48, "5": 8}, "Y": {"5": 6, "6": 29, "7": 7}}, "structure_before_relaxing_made_from_the_r2scan_host": {"lattice_angstrom": [[11.594, -0.158, -0.03], [-0.158, 11.712, -0.091], [-0.03, -0.091, 11.628]], "positions_angstrom": {"O1": [4.39, 6.68, 3.9], "O2": [10.88, 5.79, 2.07], "O3": [1.93, 5.05, 7.48], "O4": [9.68, 0.1, 11.37], "O5": [0.72, 8.98, 9.62], "O6": [5.37, 1.79, 9.56], "O7": [0.29, 10.9, 3.52], "O8": [0.18, 8.76, 1.19], "O9": [7.73, 2.77, 11.01], "O10": [10.01, 2.57, 5.03], "O11": [1.14, 5.57, 4.32], "O12": [6.66, 1.87, 1.87], "O13": [0.48, 2.6, 2.66], "O14": [7.68, 0.02, 6.76], "O15": [8.54, 6.79, 9.41], "O16": [3.58, 3.66, 2.06], "O17": [2.38, 5.71, 10.26], "O18": [1.54, 11.53, 9.18], "O19": [6.56, 8.72, 9.88], "O20": [8.72, 8.84, 0.97], "O21": [1.76, 1.7, 5.58], "O22": [1.97, 10.77, 6.44], "O23": [4.76, 10.24, 6.23], "O24": [10.82, 11.15, 5.95], "O25": [6.28, 10.77, 0.53], "O26": [9.21, 3.2, 2.23], "O27": [9.63, 9.56, 9.36], "O28": [0.84, 0.33, 0.73], "O29": [6.23, 0.5, 4.26], "O30": [7.48, 0.05, 9.66], "O31": [5.68, 4.64, 11.5], "O32": [7.42, 6.74, 3.65], "O33": [5.56, 7.8, 0.81], "O34": [5.82, 6.02, 9.13], "O35": [4.19, 10.88, 9.27], "O36": [10.77, 8.25, 3.87], "O37": [3.43, 8.11, 9.63], "O38": [5.31, 9.52, 3.33], "O39": [3.22, 0.29, 3.03], "O40": [2.27, 8.83, 3.68], "O41": [8.28, 9.53, 3.79], "O42": [7.39, 3.72, 4.83], "O43": [11.19, 6.35, 10.61], "O44": [7.76, 6.03, 6.47], "O45": [10.81, 8.04, 6.69], "O46": [4.17, 4.03, 8.59], "O47": [10.67, 3.0, 10.52], "O48": [2.32, 2.97, 11.19], "O49": [10.62, 0.36, 8.65], "O50": [9.75, 0.49, 2.88], "O51": [7.94, 8.93, 6.53], "O52": [10.19, 5.5, 5.2], "O53": [8.29, 3.45, 8.44], "O54": [8.42, 5.64, 0.22], "O55": [2.51, 6.45, 1.53], "O56": [10.79, 5.18, 8.13], "O57": [5.07, 7.06, 6.66], "O58": [4.27, 4.22, 5.29], "O59": [1.73, 2.42, 8.47], "O60": [4.15, 0.89, 0.37], "O61": [2.11, 7.94, 6.68], "O62": [3.02, 9.3, 0.65], "O63": [4.23, 1.31, 7.05], "Y64": [3.68, 6.21, 8.37], "Y65": [5.33, 0.02, 2.38], "Y66": [9.11, 1.6, 9.6], "Y67": [3.55, 0.23, 5.35], "Y68": [3.92, 8.02, 2.21], "Y69": [0.77, 7.26, 2.89], "Y70": [1.0, 4.16, 9.49], "Y71": [9.22, 10.59, 7.34], "Y72": [4.72, 9.48, 10.86], "Y73": [3.13, 3.23, 6.86], "Y74": [3.54, 4.79, 0.21], "Y75": [6.14, 3.82, 9.36], "Y76": [6.92, 7.51, 7.88], "Y77": [3.85, 8.34, 5.41], "Y78": [7.03, 8.42, 2.4], "Y79": [6.1, 5.54, 5.08], "Y80": [0.47, 6.19, 6.41], "Y81": [2.49, 9.68, 8.36], "Y82": [11.37, 10.82, 10.29], "Y83": [10.52, 1.73, 1.11], "Y84": [9.99, 10.01, 2.58], "Y85": [6.73, 6.69, 10.93], "Y86": [9.45, 4.77, 9.9], "Y87": [1.67, 7.62, 11.09], "Y88": [0.85, 0.73, 7.45], "Y89": [3.23, 1.34, 9.87], "Y90": [10.04, 7.06, 0.66], "Y91": [11.47, 1.03, 4.34], "Y92": [8.06, 10.09, 10.83], "Y93": [10.78, 4.19, 3.5], "Y94": [8.01, 1.88, 3.8], "Y95": [0.48, 9.55, 5.36], "Y96": [1.67, 10.49, 1.93], "Y97": [2.44, 1.93, 1.51], "Y98": [6.29, 1.05, 11.37], "Y99": [8.94, 4.13, 6.38], "Y100": [6.71, 10.37, 5.14], "Y101": [7.39, 3.91, 1.21], "Y102": [3.11, 4.91, 3.69], "Y103": [10.52, 7.62, 8.84], "Y104": [9.03, 7.47, 5.1], "Y105": [5.82, 0.15, 8.03]}}, "gap_in_hse06_ev": 5.15, "gap_in_r2scan_ev": 4.18, "levels": [{"charges": "+2/+1", "above_valence_edge_in_hse06_ev": 1.53, "below_conduction_edge_in_hse06_ev": 3.62, "above_valence_edge_in_r2scan_ev": 0.53}, {"charges": "+1/0", "above_valence_edge_in_hse06_ev": 0.88, "below_conduction_edge_in_hse06_ev": 4.27, "above_valence_edge_in_r2scan_ev": 0.26}, {"charges": "+2/0", "above_valence_edge_in_hse06_ev": 1.2, "below_conduction_edge_in_hse06_ev": 3.95, "above_valence_edge_in_r2scan_ev": 0.4}], "vertical_levels": [{"from_charge": "+1", "to_charge": "0", "above_valence_edge_in_hse06_ev": 2.83, "below_conduction_edge_in_hse06_ev": 2.32}], "u_by_charge_in_hse06_ev": {"+1": -0.65}, "states_in_hse06": [{"charge": "+2", "unpaired_electrons": 0, "carriers": "bound", "lowest_of_the_charges_tried_at_fermi_levels": "below 1.20 eV", "correction_included_in_hse06_ev": 0.36, "new_bonds_between_anions": ["O46–O58 at 1.47 Å"], "trapped_pairs": [{"what": "two holes, in a new bond", "mainly_on": [{"atom": "O46", "bonds": "O at 1.47, Y at 2.30, Y at 2.42, Y at 2.66 Å"}, {"atom": "O58", "bonds": "O at 1.47, Y at 2.23, Y at 2.25, Y at 2.38 Å"}]}], "other_minima": [{"uncorrected_energy_over_this_in_hse06_ev": 0.2, "unpaired_electrons": 0}], "unpaired_electrons_tried_in_either_method": [0], "starts": {"HSE06": 2, "r²SCAN": 21}, "largest_force_ev_per_angstrom": 0.037, "relaxed_positions_of_atoms_that_moved_over_0.15_angstrom": {"O3": [2.05, 4.96, 7.57], "O6": [5.1, 2.02, 9.48], "O9": [7.63, 2.82, 10.89], "O29": [6.43, 0.45, 4.14], "O34": [5.69, 5.87, 9.03], "O45": [10.95, 7.95, 6.7], "O46": [4.8, 4.5, 6.73], "O55": [2.57, 6.38, 1.66], "O57": [5.17, 7.27, 6.64], "O61": [2.31, 7.81, 6.83], "O63": [4.3, 1.35, 6.83], "Y64": [3.65, 6.39, 8.2], "Y73": [3.0, 3.07, 6.84], "Y75": [6.29, 3.78, 9.31], "Y89": [3.08, 1.19, 10.08], "Y98": [6.17, 1.12, 11.31]}}, {"charge": "+1", "unpaired_electrons": 1, "carriers": "bound", "correction_included_in_hse06_ev": 0.08, "atoms_with_most_spin": [{"atom": "O46", "spin": 0.71, "bonds": "Y at 2.25, Y at 2.40, Y at 2.45, Y at 2.77 Å"}, {"atom": "O34", "spin": 0.24, "bonds": "Y at 2.18, Y at 2.27, Y at 2.28, Y at 2.34 Å"}], "other_minima": [{"uncorrected_energy_over_this_in_hse06_ev": 0.09, "unpaired_electrons": 1}], "unpaired_electrons_tried_in_either_method": [1], "starts": {"HSE06": 6, "r²SCAN": 9}, "largest_force_ev_per_angstrom": 0.049, "relaxed_positions_of_atoms_that_moved_over_0.15_angstrom": {"O3": [2.07, 4.97, 7.48], "O6": [5.2, 1.96, 9.5], "O29": [6.42, 0.43, 4.14], "O45": [10.94, 7.96, 6.7], "O46": [5.03, 4.48, 7.58], "O56": [10.95, 5.18, 8.21], "O58": [4.21, 4.12, 5.09], "O59": [1.94, 2.4, 8.47], "O61": [2.3, 7.83, 6.82], "O63": [4.37, 1.35, 6.83], "Y64": [3.63, 6.38, 8.22], "Y73": [3.2, 3.18, 6.73], "Y75": [6.3, 3.8, 9.31], "Y89": [3.16, 1.22, 10.01]}}, {"charge": "0", "unpaired_electrons": 0, "lowest_of_the_charges_tried_at_fermi_levels": "above 1.20 eV", "unpaired_electrons_tried_in_either_method": [0], "starts": {"HSE06": 2, "r²SCAN": 6}, "largest_force_ev_per_angstrom": 0.019, "relaxed_positions_of_atoms_that_moved_over_0.15_angstrom": {"O29": [6.38, 0.46, 4.17], "O46": [4.27, 4.09, 8.43], "O63": [4.31, 1.31, 6.9]}}]}